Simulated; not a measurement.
{"formula": "Ag2GeTe2S", "space_group": "Cmc2_1", "property": "point defect", "of": {"defect": "Ni on Ge's site"}, "method": {"name": "HSE06 supercell at one k-point, with the atoms held where r²SCAN+rVV10 left them after a search in PBEsol, and corrected for its size", "program": "VASP 6.6.1, with our DFT code for the band gap and the permittivities, and pydefect 0.10.1 for the correction", "known_error": "Twelve levels of V to Ni in five semiconductors, none an oxide or halide, lay 0.2 eV too near the valence band on average and up to 0.75."}, "notes": ["Only the nearest neighbours are listed, so longer bonds may be left out.", "The remaining notes are on the crystal's structure and ground state.", "r²SCAN+rVV10 puts Cu's and Ag's filled d levels too high, so such a compound's gap is typically 0.6 to 1.1 eV too narrow, and can close."], "caution": "Some of these results are doubtful; see the notes after them.", "values": {"host_band_gap_eV": 0.68, "stable_charges": [0, -1, -2], "further_charges_may_be_stable": true, "transition_levels": [{"charges": "0/-1", "above_valence_band_eV": null, "below_conduction_band_eV": null}, {"charges": "-1/-2", "above_valence_band_eV": null, "below_conduction_band_eV": null}]}, "structure": {"cell": {"a": 13.102, "b": 7.352, "c": 6.824}, "sites": [["Ag", "8b", 0.1386, 0.1679, 0], ["Ge", "4a", 0, 0.355, 0.4977], ["Te", "8b", 0.1633, 0.1932, 0.3988], ["S", "4a", 0, 0.3616, 0.8517]], "relaxed_in": "r²SCAN+rVV10", "starting_structure": "a calculated one from the Alexandria database"}, "ground_state": {"method": "r²SCAN+rVV10", "program": "our DFT code", "energy_above_hull_meV_per_atom": 59, "magnetic_order": "none"}, "notes_on_the_results": {"notes": ["Charges from 0 to −4 were calculated, in a supercell of 48 atoms whose images lie 10.0 Å apart. There, at one mean-value k-point, away from Γ, VASP relaxed 30 defect structures with PBEsol, and then, with r²SCAN+rVV10, the best at each charge that the defect held. A relaxation stops, often at its first step in the second functional, once it is predicted to gain under 4 meV more in the first or 8 meV in the second, and that gain is counted. One that runs out of steps may have up to 50 meV left. The size correction (after Kumagai and Oba) uses a static permittivity of 12.4 to 16.2 by axis, from our DFT code's perturbation theory with r²SCAN. That functional gives this crystal a direct gap of only 0.48 eV, so the permittivity is a rough one, from a coarse k-mesh that avoids the points of high symmetry.", "VASP then ran HSE06 on five of the defect's structures and on the perfect cell, with the atoms held. Those are the states that were stable in r²SCAN or might become so, with any other spin that lay lowest in PBEsol but that neither of the two could hold, and the hybrid hasn't tested any other charge. The valence-band top is the perfect cell's highest level, moved by r²SCAN's step from its k-point to the true top, and the gap of 0.7 eV is HSE06's by our DFT code. These values leave out spin–orbit coupling, which narrows the ground state's gap by 0.03 eV.", "A carrier is widely spread in the hybrid. In so small a cell its exchange with itself and the size correction then make its level too deep, so that isn't settled. In our tests such acceptors came out 0.15 to 0.35 eV deeper than measured.", "As the Fermi level rises through the gap, the defect's charge goes from 0 to −1, then −2. (0/−1) isn't settled, and came out 0.16 eV above the valence-band top and 0.52 eV below the conduction-band bottom. (−1/−2) isn't settled, and came out 0.18 eV above the valence-band top and 0.50 eV below the conduction-band bottom. No positive state was found to be stable in the gap.", "Counting from the valence-band top, the study from r²SCAN+rVV10's energies, in the same gap, has (0/−1) at 0.07 eV; (−1/−2) at 0.49 eV.", "At a charge of −2, with two unpaired electrons and 78% of the atoms' spin on one Ni, it has 2 S at 2.22 to 2.25 Å and 2 Te at 2.57 Å, where Ge had 2 S at 2.31 to 2.42 Å and 2 Te at 2.54 Å, and lies 0.5 Å off the site. At a charge of −1, with three unpaired electrons and 56% of the atoms' spin on one Ni, it has 2 S at 2.21 to 2.24 Å and 2 Te at 2.51 Å, where Ge had 2 S at 2.31 to 2.42 Å and 2 Te at 2.54 Å. At a charge of 0, with two unpaired electrons and 71% of the atoms' spin on one Ni, it has 2 S at 2.20 Å and 2 Te at 2.50 Å, where Ge had 2 S at 2.31 to 2.42 Å and 2 Te at 2.54 Å, and lies 0.3 Å off the site.", "At a charge of 0, HSE06 leaves a force of 1.1 eV/Å, net of any in the perfect cell, on an atom, so that state might gain up to some tenths of an eV by relaxing. At a charge of 0 and −1 a carrier has a wide orbital, which in so small a cell gains up to 0.10 eV too much by exchange with itself, so it may be bound that much less.", "Where Ni has a partly filled d or f shell, its levels are less sure, since its structures and spins come from semilocal functionals, and a hybrid too can misplace such a shell. No run was made at a positive charge, since the search stops where PBEsol shows no level of the defect's own for more holes, so such a state isn't ruled out.", "In r²SCAN another spin lay about as low at a charge of 0. The hybrid may not have been run with that spin, so such a charge may be more stable than it seems here."]}, "run_times": {"this_property": ["Our DFT code, r²SCAN single point, 2 runs (12 atoms): 17 s (36 k-points) and 28 s (120 k-points) on 4 vCPUs (AMD EPYC).", "Our DFT code, r²SCAN single point with band energies, 2 runs (12 atoms, 72 k-points): 29 s (bands at 22 k-points) and 3.0 min (bands at 86 k-points) on 4 vCPUs (AMD EPYC).", "Our DFT code, HSE06 single point with band energies, 2 runs (12 atoms, 48 k-points): 3.8 min (bands at 4 k-points) and 3.8 min (bands at 5 k-points) on 16 vCPUs (AMD EPYC).", "Our DFT code, HSE06 single point (12 atoms, 48 k-points): 2.4 min on 16 vCPUs (AMD EPYC).", "Our DFT code, r²SCAN single point with band energies (12 atoms, 64 k-points, bands at 4 k-points): 19 s on 4 vCPUs (AMD EPYC).", "Our DFT code, r²SCAN DFPT permittivity and Born charges with their ground state (12 atoms, 36 k-points): 4.6 min on 16 vCPUs (AMD EPYC).", "Our DFT code, r²SCAN DFPT Γ-point phonons with their ground state (12 atoms, 36 k-points): 36 min on 16 vCPUs (AMD EPYC).", "pydefect, finite-size charge corrections, 38 runs: 2 to 3 s each on 4 vCPUs, summing to 88 s.", "Its runs, timed or not, include those on the perfect crystal, and the semilocal search for the defect's structures."]}}